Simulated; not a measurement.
{"formula": "MgCu4Sn", "space_group": "F-43m", "property": "electron–phonon coupling and superconductivity", "method": {"name": "Harmonic phonons and their coupling to the electrons by linear response in r²SCAN, without spin–orbit coupling, and then the isotropic Eliashberg equations, with an assumed μ* of 0.13, the conventional value (arXiv:cond-mat/9604124), which we take at the phonons' root mean square energy", "program": "dft", "known_error": "In our tests on 39 superconductors it gave 0.3 to 5.5 times the measured transition temperature, and typically 1.3 times, on 20 its λ was typically 1.5 times the value inferred from experiment, and a few metals that hardly superconduct, or don't, got transitions of up to 12 K."}, "notes": ["The mesh of phonons stands for a supercell 12 Å wide. The electrons' smearing of 0.4 eV, with which the phonons were calculated, can hide a weak charge-density wave. For the sums over the Fermi surface, the phonons and their coupling were interpolated onto a much denser mesh.", "A transition temperature of zero means that none was found down to 0.1 K."], "caution": "Some of these results are doubtful; see the notes after them.", "structure": {"cell": {"a": 6.989}, "sites": [["Mg", "4a", 0, 0, 0], ["Cu", "16e", 0.6255, 0.6255, 0.6255], ["Sn", "4c", 0.25, 0.25, 0.25]], "relaxed_in": "r²SCAN", "starting_structure": "a calculated one from the Materials Project"}, "values": {"electron_phonon_coupling_lambda": 0.15, "lambda_by_the_element_that_moves": {"Mg": 0.02, "Cu": 0.09, "Sn": 0.04}, "three_lowest_branches_share_of_lambda_percent": 35, "most_strongly_coupled_share_of_the_zone_that_gives_half_of_lambda_percent": 36, "superconducting_temperature_K": 0.0, "superconducting_temperature_at_other_mu_star_K": {"0.10": 0, "0.16": 0}, "superconducting_temperature_anisotropic_K": 0.0, "sommerfeld_coefficient_with_phonon_enhancement_mJ_per_K2_per_mol_of_formula_units": 2.3, "states_of_both_spins_at_fermi_level_per_eV_per_atom": 0.14, "plasma_energy_eV": 4.3, "root_mean_square_fermi_speed_1e6_m_per_s": 0.83, "coupling_weighted_logarithmic_mean_phonon_energy_meV": 13, "coupling_weighted_root_mean_square_phonon_energy_meV": 17, "lambda_times_mean_square_phonon_energy_meV2": 40, "phonon_energy_below_which_half_of_lambda_lies_meV": 13, "highest_phonon_energy_meV": 39}, "ground_state": {"method": "r²SCAN", "program": "dft", "energy_above_hull_meV_per_atom": 0, "magnetic_order": "none"}, "notes_on_the_results": {"notes": ["With an eighth of the points on the mesh for the Fermi surface, λ comes out 2% higher. The full mesh's density of states is within 3% of the converged one. The phonons' own mesh wasn't refined. At q = (0.5, 0.5, 0.5) in the reciprocal axes of the cell that is given, where a distortion would double the primitive cell, the phonons are merely interpolated, so an instability there could be missed."]}, "run_times": {"this_property": ["r²SCAN single point, 2 runs (6 atoms): 8 s (5×5×5 k-mesh) and 10 s (1,024 k-points) on 4 vCPUs (AMD EPYC).", "r²SCAN relaxation (6 atoms, 432 k-points, 2 steps): 12 s on 4 vCPUs (AMD EPYC).", "r²SCAN DFPT electron–phonon coupling with its ground state, Boltzmann resistivity and Eliashberg equations (6 atoms, 432 k-points, 16-point q-mesh, 8,192-point fine k- and q-mesh): 34 min on 16 vCPUs (AMD EPYC).", "Together these used 9.1 vCPU-hours."]}}